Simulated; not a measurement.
{"material": "amorphous SiO₂/largely crystalline HfO₂ with an oxide layer of 75% Tl and 25% La", "family": "dipole layers between amorphous silica and largely crystalline hafnia", "design": {"dopant": "Tl", "codopant": "La", "share": 25}, "added_cations_1e14_per_cm2": {"La": 1.81, "Tl": 5.44}, "method": "Learned potentials made this structure. NEP89 quenched the two films, and PET-MAD relaxed them, and then, with every mass set to 25 u, melted the middle of the stack at 5000 K, held it at 3200 K for 4.5 ps, cooled it to 1400 K in 9 ps and then to 100 K, and relaxed it. r²SCAN at 500 eV (PAW, Γ point, dipole correction) then relaxed it for up to 12 steps, towards 0.12 eV/Å. Atoms tagged 0 stayed where the potentials put them, and those tagged 2 moved as one body. The undoped stacks' and crystalline oxides' values were calculated beforehand in the DFT code, with the same PAW files. A threshold shift is the vacuum step of a blank, which is the same stack with a layer of HfO₂, less this stack's.", "check_against_measurements": "This method missed its check: for six elements, differences between mean shifts were 0.32 V off, where 0.25 was allowed and predicting no change gives 0.44. That supports a large change's direction, and not its size. The other quantities are unchecked. No measured shift was compared for Tl.", "limits": "There is no silicon channel, gate metal or fixed charge, and the layer was put at the interface by hand. The potentials have no explicit long-range electrostatics. PET-MAD's energies favour large dipoles more than r²SCAN's do, so it probably exaggerates differences between layers. The slab's free faces can set its gap. The melt's height is fixed by an assumed volume for each oxide, which the added thickness mostly repeats.", "note": "This is one small glass. Its step scatters from glass to glass by 0.6 to 1.2 V, depending on the layer, so only the mean of many is a prediction. A state's shares are as the DFT code divides it among the atoms, and another division would give other shares.", "zero_of_the_shifts": "The blank only adds HfO₂ to HfO₂, which should shift nothing, yet its vacuum step lies 0.26 ± 0.05 V from that of the stack with no layer, for an unknown cause. So the zero of these shifts is unsure by about that much, and those from the blank were mostly more negative than the measured ones.", "threshold_shift_of_all_cells_V": {"mean": -1.09, "standard_error": 0.087, "cells": 125, "mean_from_the_stack_with_no_layer": -0.82}, "r2SCAN": {"vacuum_step_hafnia_less_silica_eV": -0.338, "slab_gap_eV": 3.133, "highest_filled_state_shares": {"Si": 0.0, "O": 0.53, "Hf": 0.04, "Tl": 0.42, "La": 0.0}, "lowest_empty_state_shares": {"Si": 0.03, "O": 0.4, "Hf": 0.05, "Tl": 0.5, "La": 0.02}, "threshold_shift_V": -1.528, "largest_force_left_eV_per_angstrom": 0.115, "dopants": {"La": {"effective_coordination_number": 4.72, "oxygen_bond_angstrom": 2.406, "share_of_its_oxygens_on_Si": 0.67, "share_of_its_oxygens_on_Hf": 0.58}, "Tl": {"effective_coordination_number": 3.54, "oxygen_bond_angstrom": 2.621, "share_of_its_oxygens_on_Si": 0.52, "share_of_its_oxygens_on_Hf": 0.7}}, "Si_O_Si_bridges": 41, "oxygens_on_one_Si": 14, "O_O_bonds": 0}, "structure_from_the_learned_potentials": {"cell_angstrom": [10.5, 10.5, 29.0], "elements": "Si O O O O Si O Si O O O O O O O O Si O O O O Si Si O Si Si Si Si O O O O O O O O O Si O O O Si Si O O O Si O Si Si Si Si O O Si O O O O O O O Si Si O O Si Si O Si O O O O O O O Hf O O O O O O Hf Hf Hf Hf Hf Hf Hf O O Hf Hf Hf Hf Hf Hf Hf Hf Hf Hf O O O O O Hf O O O Hf O O Hf O O O O O O O O O O O O O Hf O O Hf O O O O O Hf O O O O O Tl Tl O O Tl La Tl La O Tl O Tl O O", "tags": "00000110011001011111111110001000100000011011111001110100100101001111111022111212111212111222212111111221221221112122111222122212221122221112211211111111111111", "positions_angstrom": [[9.438, 1.567, 7.148], [3.667, 6.087, 7.307], [10.252, 8.343, 5.527], [7.912, 2.169, 7.301], [0.241, 3.894, 8.429], [9.065, 10.233, 10.949], [5.046, 7.476, 11.473], [0.986, 3.529, 7.056], [6.335, 0.138, 7.062], [6.663, 5.388, 11.233], [3.249, 8.649, 13.218], [3.45, 8.221, 8.83], [4.907, 9.695, 5.17], [1.724, 2.193, 10.236], [9.073, 8.654, 8.027], [3.694, 1.477, 15.755], [1.851, 5.214, 11.241], [6.987, 2.721, 11.48], [0.322, 5.271, 10.649], [2.254, 3.579, 16.599], [4.277, 6.405, 13.75], [6.091, 6.691, 10.513], [8.119, 1.59, 15.868], [8.534, 10.026, 12.432], [9.833, 4.749, 9.431], [6.342, 1.71, 7.417], [2.511, 9.424, 8.24], [1.383, 8.343, 5.731], [8.128, 0.792, 10.117], [2.467, 2.821, 7.178], [5.47, 8.047, 7.111], [5.261, 2.635, 6.601], [6.074, 4.055, 13.397], [9.355, 0.16, 6.367], [1.267, 4.969, 6.381], [10.402, 2.577, 6.292], [9.43, 6.233, 8.767], [3.481, 10.419, 5.582], [10.253, 1.352, 8.542], [1.785, 10.266, 9.368], [5.31, 6.312, 9.165], [2.72, 5.62, 6.061], [2.724, 3.03, 11.203], [8.611, 3.642, 9.744], [6.242, 2.15, 9.012], [2.451, 6.61, 11.763], [3.716, 2.891, 16.543], [7.583, 8.795, 5.782], [6.082, 9.27, 6.247], [7.54, 2.34, 10.001], [3.772, 7.319, 12.499], [8.838, 7.703, 9.297], [2.229, 6.995, 5.297], [10.48, 0.534, 11.04], [9.071, 9.065, 6.438], [2.196, 9.582, 5.012], [4.288, 2.881, 18.106], [1.453, 8.596, 7.337], [3.56, 4.339, 5.394], [7.357, 7.552, 9.949], [3.37, 10.364, 7.222], [9.477, 8.738, 10.412], [4.518, 7.212, 8.12], [3.714, 2.834, 6.081], [7.725, 1.217, 14.29], [5.97, 10.208, 13.325], [7.518, 10.152, 13.689], [7.163, 4.191, 12.213], [2.976, 4.423, 10.318], [0.812, 1.0, 9.724], [3.814, 2.162, 11.925], [3.457, 1.497, 5.151], [0.267, 9.804, 21.962], [3.772, 2.03, 22.17], [3.278, 5.542, 18.342], [7.598, 6.205, 18.292], [6.96, 8.679, 18.105], [7.27, 0.558, 23.55], [10.175, 9.02, 17.96], [7.266, 9.803, 21.963], [1.989, 3.66, 20.207], [9.496, 6.832, 16.69], [2.081, 8.792, 20.345], [5.518, 6.964, 23.981], [5.563, 5.407, 14.925], [3.77, 0.556, 23.549], [7.361, 4.814, 19.904], [9.45, 7.33, 18.777], [5.573, 7.165, 18.289], [2.018, 8.395, 22.446], [9.019, 3.148, 22.466], [9.017, 4.522, 23.935], [2.02, 1.708, 23.986], [1.564, 5.338, 17.332], [5.519, 8.394, 22.446], [9.67, 8.906, 16.065], [3.819, 9.43, 19.787], [7.172, 9.725, 19.806], [8.489, 4.873, 16.836], [6.259, 2.022, 18.629], [3.9, 4.288, 19.709], [7.268, 5.814, 23.56], [3.768, 5.815, 23.56], [5.482, 8.409, 20.303], [9.018, 6.963, 23.981], [5.517, 9.769, 23.913], [7.318, 3.752, 18.147], [2.016, 4.522, 23.935], [5.52, 3.146, 22.467], [1.743, 6.382, 15.755], [1.81, 3.938, 12.316], [3.964, 8.47, 18.05], [0.268, 5.814, 23.559], [5.14, 6.7, 16.412], [3.766, 4.554, 21.981], [0.269, 0.558, 23.549], [9.061, 5.898, 20.273], [8.015, 9.037, 14.754], [0.892, 9.194, 15.23], [0.267, 4.556, 21.979], [5.518, 4.522, 23.934], [7.269, 4.556, 21.98], [5.21, 0.387, 19.312], [0.269, 2.033, 22.17], [9.021, 9.767, 23.914], [2.017, 6.964, 23.979], [5.684, 3.23, 20.287], [3.769, 7.278, 22.164], [0.268, 7.277, 22.162], [9.019, 8.393, 22.446], [8.759, 3.064, 15.856], [5.476, 5.712, 19.736], [2.02, 3.146, 22.466], [9.02, 1.706, 23.988], [7.268, 7.277, 22.163], [7.27, 2.032, 22.171], [8.984, 3.376, 20.349], [7.807, 0.963, 19.255], [0.067, 4.539, 19.921], [5.521, 1.707, 23.988], [2.02, 9.769, 23.914], [10.282, 4.292, 17.821], [8.828, 8.636, 20.271], [3.764, 9.803, 21.961], [1.758, 0.036, 13.211], [10.147, 2.781, 13.478], [7.496, 5.552, 15.261], [9.125, 0.42, 16.32], [0.945, 1.347, 16.722], [3.014, 8.09, 15.571], [5.7, 9.786, 16.215], [5.135, 1.843, 13.768], [6.679, 1.547, 16.651], [9.357, 6.59, 13.544], [0.713, 6.332, 18.995], [0.348, 0.243, 19.733], [8.662, 4.47, 12.67], [4.753, 3.779, 15.647]]}, "structure_after_r2SCAN": {"cell_angstrom": [10.5, 10.5, 29.0], "elements": "Si O O O O Si O Si O O O O O O O O Si O O O O Si Si O Si Si Si Si O O O O O O O O O Si O O O Si Si O O O Si O Si Si Si Si O O Si O O O O O O O Si Si O O Si Si O Si O O O O O O O Hf O O O O O O Hf Hf Hf Hf Hf Hf Hf O O Hf Hf Hf Hf Hf Hf Hf Hf Hf Hf O O O O O Hf O O O Hf O O Hf O O O O O O O O O O O O O Hf O O Hf O O O O O Hf O O O O O Tl Tl O O Tl La Tl La O Tl O Tl O O", "tags": "00000110011001011111111110001000100000011011111001110100100101001111111022111212111212111222212111111221221221112122111222122212221122221112211211111111111111", "positions_angstrom": [[9.438, 1.567, 7.148], [3.667, 6.087, 7.307], [10.252, 8.343, 5.527], [7.912, 2.169, 7.301], [0.241, 3.894, 8.429], [9.029, 10.232, 10.982], [5.015, 7.485, 11.508], [0.986, 3.529, 7.056], [6.335, 0.138, 7.062], [6.614, 5.394, 11.284], [3.19, 8.611, 13.29], [3.45, 8.221, 8.83], [4.907, 9.695, 5.17], [1.702, 2.178, 10.252], [9.073, 8.654, 8.027], [3.641, 1.426, 15.805], [1.84, 5.185, 11.28], [6.941, 2.738, 11.482], [0.329, 5.267, 10.645], [2.159, 3.5, 16.684], [4.289, 6.396, 13.805], [6.057, 6.691, 10.542], [8.068, 1.518, 15.987], [8.5, 10.035, 12.472], [9.832, 4.746, 9.436], [6.342, 1.71, 7.417], [2.511, 9.424, 8.24], [1.383, 8.343, 5.731], [8.104, 0.8, 10.147], [2.467, 2.821, 7.178], [5.47, 8.047, 7.111], [5.261, 2.635, 6.601], [6.0, 4.022, 13.443], [9.355, 0.16, 6.367], [1.267, 4.969, 6.381], [10.402, 2.577, 6.292], [9.43, 6.233, 8.767], [3.481, 10.419, 5.582], [10.253, 1.352, 8.542], [1.771, 10.259, 9.364], [5.279, 6.312, 9.188], [2.72, 5.62, 6.061], [2.676, 2.992, 11.266], [8.606, 3.639, 9.747], [6.238, 2.144, 9.008], [2.452, 6.569, 11.819], [3.631, 2.827, 16.621], [7.583, 8.795, 5.782], [6.082, 9.27, 6.247], [7.523, 2.349, 10.021], [3.757, 7.304, 12.559], [8.817, 7.698, 9.301], [2.229, 6.995, 5.297], [10.455, 0.513, 11.048], [9.071, 9.065, 6.438], [2.196, 9.582, 5.012], [4.191, 2.785, 18.186], [1.453, 8.596, 7.337], [3.56, 4.339, 5.394], [7.332, 7.525, 9.944], [3.37, 10.364, 7.222], [9.424, 8.74, 10.426], [4.518, 7.212, 8.12], [3.714, 2.834, 6.081], [7.722, 1.163, 14.394], [5.956, 10.171, 13.416], [7.509, 10.119, 13.76], [7.094, 4.184, 12.262], [2.978, 4.379, 10.39], [0.791, 0.985, 9.74], [3.735, 2.116, 12.025], [3.457, 1.497, 5.151], [0.137, 9.695, 22.108], [3.642, 1.921, 22.316], [3.165, 5.42, 18.471], [7.48, 6.105, 18.441], [6.847, 8.572, 18.248], [7.14, 0.448, 23.696], [10.054, 8.934, 18.124], [7.136, 9.694, 22.109], [1.873, 3.554, 20.338], [9.393, 6.754, 16.828], [1.962, 8.685, 20.476], [5.388, 6.855, 24.127], [5.497, 5.347, 15.016], [3.64, 0.447, 23.695], [7.245, 4.706, 20.054], [9.331, 7.227, 18.928], [5.455, 7.055, 18.429], [1.888, 8.286, 22.592], [8.889, 3.039, 22.612], [8.887, 4.413, 24.081], [1.89, 1.598, 24.132], [1.456, 5.245, 17.464], [5.389, 8.285, 22.592], [9.604, 8.834, 16.221], [3.695, 9.333, 19.916], [7.041, 9.617, 19.958], [8.385, 4.776, 16.991], [6.154, 1.912, 18.751], [3.786, 4.165, 19.833], [7.138, 5.705, 23.706], [3.638, 5.706, 23.706], [5.35, 8.296, 20.436], [8.888, 6.854, 24.127], [5.387, 9.66, 24.059], [7.213, 3.647, 18.284], [1.886, 4.413, 24.081], [5.39, 3.037, 22.613], [1.684, 6.304, 15.9], [1.741, 3.909, 12.348], [3.86, 8.374, 18.17], [0.138, 5.704, 23.705], [5.048, 6.6, 16.529], [3.637, 4.445, 22.127], [0.139, 0.448, 23.695], [8.941, 5.796, 20.417], [8.014, 8.991, 14.811], [0.84, 9.092, 15.421], [0.138, 4.446, 22.125], [5.388, 4.413, 24.08], [7.139, 4.447, 22.126], [5.086, 0.296, 19.452], [0.139, 1.923, 22.316], [8.891, 9.658, 24.06], [1.887, 6.854, 24.125], [5.569, 3.107, 20.412], [3.639, 7.169, 22.31], [0.138, 7.168, 22.308], [8.889, 8.284, 22.592], [8.69, 3.0, 15.967], [5.349, 5.594, 19.864], [1.89, 3.037, 22.612], [8.89, 1.597, 24.134], [7.138, 7.168, 22.309], [7.141, 1.923, 22.318], [8.859, 3.282, 20.487], [7.682, 0.845, 19.382], [-0.049, 4.436, 20.07], [5.392, 1.598, 24.134], [1.89, 9.66, 24.06], [10.167, 4.201, 17.954], [8.699, 8.533, 20.413], [3.634, 9.694, 22.107], [1.602, -0.075, 13.328], [10.051, 2.754, 13.578], [7.416, 5.461, 15.389], [9.08, 0.359, 16.456], [0.902, 1.234, 16.985], [2.974, 8.003, 15.677], [5.698, 9.68, 16.34], [5.08, 1.787, 13.859], [6.622, 1.45, 16.755], [9.32, 6.51, 13.754], [0.597, 6.221, 19.136], [0.249, 0.07, 19.903], [8.593, 4.448, 12.734], [4.671, 3.733, 15.741]]}, "run_times": ["melt and quench of 2 cells with the learned potential PET-MAD, 64 runs (158 atoms): 2,806 to 4,915 s each on 4 vCPUs (AMD EPYC, Intel Xeon).", "r²SCAN relaxation, 125 runs (158 atoms): 82 to 870 s each on 16 vCPUs (AMD EPYC, Intel Xeon).", "HSE06 single point, 4 runs (158 atoms): 416 to 994 s each on 16 vCPUs (AMD EPYC, Intel Xeon)."]}